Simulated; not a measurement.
{"molecule": "BMe2(dmp)", "what": "The cross section and rate for the ionisation of (3-dimethylaminopropyl)dimethylborane by electrons, with its polarisability, in the gas", "formula": "C7H18BN", "ligands": {"Me": "methyl", "dmp": "3-dimethylaminopropyl"}, "about": "Each species is calculated as one molecule in vacuum, in its lowest form found. Molecules are chosen to fill series, and some have never been made.", "series": ["The ions of MMe2(dmp), in the gas", "The ions of BMe2X, in the gas"], "method": {"structure": "The lowest form found of the neutral, a singlet, from starts that the learned potential OrbMol-v2 proposed. It was relaxed in ωB97X-D3(BJ), in PySCF.", "cross_section": "The binary-encounter-Bethe (BEB) model of Kim and Rudd (Phys. Rev. A 50, 3954), a formula with no fitted constant, on the binding and kinetic energies of Hartree–Fock orbitals from PySCF 2.15.1. Those are in def2-TZVP. The level with the largest share (100%) of the orbital that ωB97X-D3(BJ)'s ion lacks is moved to ωB97M-V's vertical ionisation energy, as is any that lies above that, and the others keep Hartree–Fock's energies, which are often too deep. The rates depend strongly on those levels, so they're rougher than the peak. It's the total over all the ions that a collision gives, but leaves out excitation followed by autoionisation. Orbitals of like energies are listed together.", "on_G₀W₀'s_levels": "The same sum, on ωB97X-D3(BJ)'s orbitals in that basis, with their binding energies from PySCF's G₀W₀ (density-fitted, by analytic continuation), and with no level moved. Each estimates a band of the photoelectron spectrum, without spin–orbit coupling, though beyond about 20 eV a real band often breaks up into satellites. Levels that DFT puts deeper than 40 eV only keep DFT's energies, and are marked so. A level's make-up is Löwdin's, in the free atoms' orbitals.", "dipole_and_polarisability": "ωB97M-V without its VV10 term, in PySCF, with all electrons in x2c-TZVPPall and diffuse functions. The polarisability is the electronic part alone, from the dipole in small static fields."}, "checks_against_measurements": ["On 13 measured peak cross sections of main-group molecules (etchants, CO2 and halides of Si, Ga, Ge and Sn), BEB on Hartree–Fock's levels is off by a mean of 1.54 Å² (20.6%), and it misses the limits that were set beforehand (20% in values, 50% in their differences, and 85% of those with the right sign). Its mean signed error is -9.8%, and its largest is 3.71 Å². Its differences between related molecules are 38% off, and 10 of the 11 that are clearly not zero have the right sign. On those 13, BEB on G₀W₀'s levels is off by 22.7%, and misses the limits too. On 7 more (alcohols, oxides of nitrogen and C2H2), which are too few to judge, the two are off by 12.5% and 20.6%, or 16.1% and 19.5% with a rough value for SiMe4.", "The rates, and the cross sections away from the peak, aren't checked.", "On 240 measured photoelectron bands up to 20 eV, of 50 small closed-shell molecules with no metal (matched in order), G₀W₀ is off by a mean of 0.24 eV (1.6%) and at most 1.0 eV, which passes the limit of 3% that was set beforehand. On 58 measured first bands of closed shells, many with heavy atoms, G₀W₀ is off by a mean of 0.15 eV (1.3%) and at most 0.5 eV, which passes the limit of 3% that was set beforehand. Radicals' aren't checked.", "On 16 measured polarisabilities (of hydrides, halides, three metallocenes and OsO4), ωB97M-V is off by a mean of 0.31 Å³ (3.6%), which passes the limit of 6% that was set beforehand, as do its trends. It had no case like this one, so this counts as unchecked."], "vertical_ionisation_energy_eV": {"ωB97M-V": 9.08, "PBE0-D3(BJ)": 8.83, "r²SCAN-D4": 8.67, "B2GP-PLYP-D3(BJ)": 9.05, "CCSD(T)": 9.18}, "Hartree–Fock_orbitals_[binding_eV,kinetic_eV,electrons]": [[10.2, 33.7, 2, "moved to the ionisation energy"], [10.5, 32.7, 2], [11.7, 39.5, 2], [12.3, 29.6, 2], [12.7, 34.4, 2], [13.1, 27.3, 2], [13.6, 27.3, 2], [13.7, 36.4, 2], [14.1, 26.7, 4], [14.4, 30.0, 2], [14.8, 30.4, 2], [15.5, 29.2, 4], [15.9, 28.1, 2], [16.7, 26.4, 2], [17.6, 31.9, 2], [18.4, 29.3, 2], [19.2, 29.7, 2], [21.2, 34.8, 2], [23.6, 35.0, 4], [24.9, 35.8, 2], [25.6, 33.4, 2], [26.7, 36.4, 2], [28.5, 36.2, 2], [34.9, 45.8, 2], [204.9, 296.7, 2], [305.2, 435.9, 14], [425.1, 601.9, 2]], "BEB_cross_section_Å²": {"10 eV": 0.148, "12 eV": 0.679, "15 eV": 2.57, "20 eV": 7.56, "30 eV": 15.2, "50 eV": 21.7, "70 eV": 23.1, "100 eV": 22.5, "200 eV": 17.9, "500 eV": 10.4, "1000 eV": 6.31}, "its_peak": {"eV": 75, "Å²": 23.2}, "BEB_rate_coefficient_for_Maxwellian_electrons_m³_per_s": {"kT = 2 eV": {"value": 4.5e-16, "with_the_methods'_highest_and_lowest_ionisation_energies": [4.4e-16, 5.2e-16]}, "kT = 3 eV": {"value": 3.9e-15, "with_the_methods'_highest_and_lowest_ionisation_energies": [3.8e-15, 4.2e-15]}, "kT = 5 eV": {"value": 2.7e-14, "with_the_methods'_highest_and_lowest_ionisation_energies": [2.7e-14, 2.8e-14]}, "kT = 10 eV": {"value": 1.5e-13, "with_the_methods'_highest_and_lowest_ionisation_energies": [1.5e-13, 1.5e-13]}}, "on_G₀W₀'s_levels": {"G₀W₀_levels_[binding_eV,kinetic_eV,electrons,make-up]": [[9.4, 34.4, 2, "62% C 2p"], [9.7, 33.3, 2, "61% C 2p"], [10.7, 40.4, 2, "34% N 2p, 34% C 2p"], [11.6, 30.3, 2, "51% C 2p, 46% H 1s"], [11.8, 34.9, 2, "78% C 2p"], [12.3, 28.0, 2, "58% C 2p, 40% H 1s"], [12.7, 27.8, 2, "56% C 2p, 38% H 1s"], [12.8, 36.0, 2, "61% C 2p, 25% H 1s"], [13.2, 27.7, 4, "57% C 2p, 32% H 1s"], [13.5, 30.5, 2, "55% C 2p, 33% H 1s"], [14.0, 30.8, 4, "57% C 2p, 30% H 1s"], [14.5, 29.8, 2, "60% C 2p, 30% H 1s"], [14.9, 28.5, 2, "60% C 2p, 31% H 1s"], [15.5, 26.9, 2, "62% C 2p, 29% H 1s"], [16.3, 33.2, 2, "49% C 2p, 23% H 1s"], [17.0, 30.1, 2, "52% C 2p, 23% H 1s"], [17.5, 29.9, 2, "43% C 2p, 24% N 2p"], [19.0, 35.5, 2, "30% H 1s, 28% C 2s"], [20.8, 35.8, 4, "41% C 2s, 34% H 1s"], [21.8, 36.1, 2, "43% C 2s, 30% H 1s"], [22.4, 34.7, 2, "46% C 2s, 27% H 1s"], [23.7, 37.4, 2, "46% C 2s, 29% H 1s"], [24.7, 37.1, 2, "55% C 2s"], [29.7, 46.5, 2, "42% N 2s, 24% C 2s"], [184.5, 296.3, 2, "99% B 1s", "DFT's"], [279.3, 435.5, 14, "99% C 1s", "DFT's"], [394.0, 601.4, 2, "100% N 1s", "DFT's"]], "BEB_cross_section_Å²": {"10 eV": 0.136, "12 eV": 0.914, "15 eV": 3.62, "20 eV": 9.48, "30 eV": 18.1, "50 eV": 24.8, "70 eV": 26.1, "100 eV": 25.2, "200 eV": 19.7, "500 eV": 11.4, "1000 eV": 6.9}, "its_peak": {"eV": 72, "Å²": 26.1}, "BEB_rate_coefficient_for_Maxwellian_electrons_m³_per_s": {"kT = 2 eV": 5.9e-16, "kT = 3 eV": 5e-15, "kT = 5 eV": 3.4e-14, "kT = 10 eV": 1.8e-13}, "agreement": "Its first level, at 9.38 eV, is 3% above ωB97M-V's vertical ionisation energy. Its peak is 13% above that on Hartree–Fock's levels, and its rate at kT = 3 eV is 30% above theirs."}, "in_ωB97M-V": {"dipole_moment_D": 4.09, "mean_polarisability_Å³": 16.1}, "atoms_in_ωB97X-D3(BJ)_Å": "B 0.000 0.000 0.000; C 1.306 -0.900 -0.359; H 1.761 -1.407 0.511; H 2.114 -0.372 -0.896; H 0.974 -1.705 -1.038; C -1.061 -0.827 0.901; H -0.656 -1.155 1.877; H -1.324 -1.753 0.361; H -2.015 -0.307 1.094; C -0.608 0.778 -1.312; C 0.037 2.186 -1.365; C 1.056 2.251 -0.224; N 0.535 1.382 0.866; C 1.574 1.097 1.870; C -0.605 2.043 1.534; H -1.707 0.869 -1.281; H -0.379 0.214 -2.231; H -0.714 2.983 -1.242; H 0.548 2.396 -2.317; H 1.245 3.268 0.161; H 2.015 1.820 -0.538; H 1.187 0.359 2.585; H 2.458 0.680 1.374; H 1.854 2.018 2.407; H -0.298 3.030 1.918; H -0.949 1.417 2.365; H -1.430 2.164 0.823", "run_times": ["ωB97X-D3(BJ) relaxations of a neutral species, with its vibrations, and its single points in four functionals and with spin–orbit coupling, and its ions at that structure, its Hartree–Fock orbitals and its dipole in small fields, in PySCF (27 atoms): 1,207 s on 8 vCPUs (AMD EPYC).", "ωB97X-D3(BJ) single points of a neutral and its cation, with the neutral's Hartree–Fock orbitals and G0W0 levels, in PySCF (27 atoms): 140 s on 8 vCPUs (Intel Xeon)."]}